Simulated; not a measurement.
{"title": "Diffusion of In through WC, by W vacancies", "series": ["Guests in WC, on the W site", "In in conducting carbides, on a metal's site"], "method": "Plane-wave PAW DFT in our DFT code, in a neutral periodic cell of the ideal crystal, of fixed size, at 0 K, with no zero-point energy or spin–orbit coupling. The learned potential PET-OMat-S 1.0 proposed starting structures, and gives none of the values. r²SCAN relaxed them with quicker settings: a 2×2×2 k-mesh, a smearing of 0.2 eV, coarser grids, larger cores for a host's late metals, and plane waves that fade out around 390 eV. r²SCAN's energies are single points at those structures, on a 6×6×6 mesh (interpolated from a coarser one) with that cutoff at 390 eV and a search for lower electronic and magnetic states, and are extrapolated from a smearing of 0.1 eV to none. PBEsol, RPBE and optB86b-vdW gave single points on the coarse mesh, with spin only where r²SCAN has moments and with those structures stretched to each one's own lattice, and take r²SCAN's correction for the mesh.", "search": "The potential found 22 forms and tried 100 paths between them. r²SCAN then made 21 relaxations, screened the saddles that could matter by single points, and made 11 climbing-image elastic bands, from bent starts. No saddle's vibrations were calculated. The search allows one vacancy, within 5.2 Å of the guest, and at most one host atom on a wrong site, so it leaves out clusters of vacancies. This is diffusion through the perfect lattice, while in a real film grain boundaries are often much faster.", "definitions": "The migration barrier is the highest saddle of the lowest path found on which the guest can travel without end, over the defect's lowest form. The pair has to travel as a whole, so the vacancy must also get round the guest, or leave it and come back. A binding energy is positive where the two attract. The activation energies are the highest saddle over the lone guest on its site, with and without the cost of making the vacancy, and hold at low temperature while few guests are paired. But where a vacancy costs less than the binding energy, most guests on these sites are paired in equilibrium, so the one with equilibrium vacancies counts from the pair, and equals the migration barrier. Clusters aren't allowed for. A guest that prefers another sort of site has to pay that difference too. A removed host atom goes to a reservoir at either of two limits. Each is where the host meets that pure element (body-centred cubic W; diamond) or, if that comes first, where the other element's vacancies cost nothing. Each method has its own limits, which are named as in r²SCAN. These are outer bounds, which ignore antisites, the host's other compounds and any that the guest would form. A relaxation volume is by how much the defect would swell the crystal at a fixed shape (which the bulk modulus also assumes), and directions are on the conventional cell's three axes.", "known_errors": "Against measurements, the main method's activation energies with equilibrium vacancies, taken at a pure element's chemical potential or midway between the two and not at these records' narrower limits, were 51% off on average (2.25 eV, and at worst 101% too high, for Mo in MoSi₂) for 10 cases in TiC, ZrC, NbC, NiAl, MoSi₂, TiSi₂, CoSi₂ and TiN, and 9 were too high. That misses our mark for the values. The other functionals erred alike. The cell's size and the search's limits explain a part. The rest, which wasn't tested, is probably that real samples are off stoichiometry, and diffuse by clusters of defects or along boundaries. So diffusion in a real film may be many decades faster. The barrier wasn't checked apart from the other terms. In tests, a final mesh 1.6 times as dense moved 9 barriers by 0.01 eV on average (0.4% of their size, and 0.03 eV at most), and 21 vacancies' formation energies by 0.03 eV on average (1.4% of their size, and 0.13 eV at most). Cells of twice the size moved 14 barriers by 0.09 eV on average (3.0% of their size, and 0.39 eV at most), and 12 vacancies' formation energies by 0.07 eV on average (2.3% of their size, and 0.29 eV at most). VASP in our DFT code's place moved 7 barriers by 0.01 eV on average (0.3% of their size, and 0.02 eV at most), and 4 vacancies' formation energies by 0.01 eV on average (0.3% of their size, and 0.02 eV at most). The search can miss a lower path or form. Of 53 routes that a test searched again, twice as hard and with other potentials, 4 ended with a saddle or a resting form over 0.1 eV lower, and 2 with one that much higher, by up to 23% of the barrier. Binding energies are less sure in proportion. The denser mesh moved 7 of them by 0.03 eV on average (9% of their size, and 0.06 eV at most), and the larger cells moved 10 by 0.04 eV (10%, and 0.14 eV at most).", "host": {"name": "WC", "structure": "WC type", "space_group": "P-6m2 (187)", "r²SCAN lattice constants, Å": [2.913, 2.913, 2.836], "r²SCAN bulk modulus, GPa": 404, "supercell": "128 sites, at least 11.34 Å from their images", "formation energy, eV per atom": {"r²SCAN": -0.23, "PBEsol": -0.25, "RPBE": -0.2, "optB86b-vdW": -0.25}, "r²SCAN mean Bader charges, e": {"W": 1.49, "C": -1.49}, "r²SCAN chemical potentials, in eV from the pure elements'": {"W-rich": {"W": 0.0, "C": -0.46}, "C-rich": {"W": -0.46, "C": 0.0}}}, "values": {"migration barrier, eV": {"r²SCAN": 4.13, "PBEsol": 4.28, "RPBE": 4.06, "optB86b-vdW": 4.16}, "vacancy's formation energy, eV": {"against pure W": {"r²SCAN": 6.5, "PBEsol": 6.75, "RPBE": 6.06, "optB86b-vdW": 6.54}, "W-rich": {"r²SCAN": 6.5, "PBEsol": 6.75, "RPBE": 6.06, "optB86b-vdW": 6.54}, "C-rich": {"r²SCAN": 6.04, "PBEsol": 6.26, "RPBE": 5.66, "optB86b-vdW": 6.05}}, "activation energy with equilibrium vacancies, eV": {"W-rich": {"r²SCAN": 9.79, "PBEsol": 10.12, "RPBE": 9.22, "optB86b-vdW": 9.8}, "C-rich": {"r²SCAN": 9.32, "PBEsol": 9.63, "RPBE": 8.82, "optB86b-vdW": 9.31}}, "binding energy of the lowest pair, eV": {"r²SCAN": 0.85, "PBEsol": 0.91, "RPBE": 0.9, "optB86b-vdW": 0.89}, "activation energy at a fixed concentration of vacancies, eV": {"r²SCAN": 3.28, "PBEsol": 3.37, "RPBE": 3.16, "optB86b-vdW": 3.27}, "r²SCAN binding energy of a pair 5.05 Å apart, partly with the quicker settings, eV": 0.12, "the path's highest hop that moves the guest": {"in which": "the guest moves 2.77 Å", "its top over the lowest pair, eV": {"r²SCAN": 1.62, "PBEsol": 1.73, "RPBE": 1.62, "optB86b-vdW": 1.66}}, "directions": "That barrier is for travel within the (0 0 1) plane or any equivalent. A vacancy that goes further than 5.2 Å from the guest wasn't tried, and might open more directions at that barrier.", "migration barrier in all three dimensions (an upper bound), eV": {"r²SCAN": 4.22, "PBEsol": 4.28, "RPBE": 4.06, "optB86b-vdW": 4.16}, "agreement": "r²SCAN, PBEsol, RPBE and optB86b-vdW put the migration barrier from 4.06 to 4.28 eV, a spread of 5% of r²SCAN's value."}, "rates": {"about": "Each is log₁₀ of a rate in s⁻¹, as ν exp(−E/kT) with that functional's energy. ν is 3.6 THz, the frequency in a sine-shaped well of the limiting hop's r²SCAN height, length and mass. That leaves out the entropy and the number of equivalent hops, which can add two or more decades, and an error of 0.1 eV is 0.75 decades at 400 °C.", "one pair's passages over the highest saddle": {"100 °C": {"r²SCAN": -43.3, "PBEsol": -45.2, "RPBE": -42.2, "optB86b-vdW": -43.6}, "400 °C": {"r²SCAN": -18.4, "PBEsol": -19.5, "RPBE": -17.8, "optB86b-vdW": -18.6}, "800 °C": {"r²SCAN": -6.9, "PBEsol": -7.5, "RPBE": -6.5, "optB86b-vdW": -7.0}}}, "the lowest form, in r²SCAN": {"form": "The guest is on a site of W, 0.2 Å from its centre. Empty site: W (2.6 Å from the guest).", "guest's nearest atoms' distances, Å": {"C": [2.31, 2.31, 2.31, 2.46, 2.46, 2.46], "W": [2.94, 2.94, 2.94, 2.94, 2.94, 2.94]}, "guest's Bader charge, e": 1.12, "guest's Bader volume, Å³": 13.1, "guest's moment, μB": 0.0, "relaxation volume, Å³": 3.7, "atoms around the guest (x y z from it, Å)": "C 1.70 -0.98 1.22; C -1.70 -0.98 1.22; C 0.00 1.96 1.22; C 1.54 -0.89 -1.69; C 0.00 1.78 -1.69; C -1.54 -0.89 -1.69; W 1.47 -2.54 -0.20; W 2.93 -0.01 -0.20; W 1.46 2.55 -0.20; W -1.47 -2.54 -0.20; W -1.46 2.55 -0.20; W -2.94 -0.01 -0.20; W 0.00 0.00 -3.02"}, "the highest saddle, in r²SCAN": {"on a hop in which": "an atom of W moves 2.84 Å", "that atom's nearest atoms' distances, Å": {"C": [1.96, 1.96, 2.39, 2.4, 2.51, 2.52], "W": [2.47]}, "guest's nearest atoms' distances, Å": {"C": [2.28, 2.28, 2.35, 2.35, 2.38, 2.38], "W": [2.83, 2.83, 2.83, 2.93, 2.96]}, "guest's Bader charge, e": 1.23, "guest's Bader volume, Å³": 12.0, "guest's moment, μB": 0.0, "relaxation volume, Å³": 5.3, "atoms around the guest (x y z from it, Å)": "C -0.12 1.67 -1.55; C -0.12 1.67 1.55; C 1.54 -1.00 1.47; C 1.54 -1.00 -1.47; C -1.58 -0.96 -1.49; C -1.58 -0.96 1.49; W -0.04 -0.08 -2.83; W -0.04 -0.08 2.83; W -1.46 2.43 0.00; W 2.93 -0.15 0.00; W -1.48 -2.56 0.00; W -2.97 -0.08 0.00; W 1.44 -2.64 0.00"}, "path": {"about": "Energies here are r²SCAN's with the quicker settings, over form A, which is the lowest with the final ones. These hops can be repeated without end, and each round advances the guest by 2.52 Å along [1 -1 0] on average.", "forms": {"A": {"energy, eV": 0.0, "form": "The guest is on a site of W, 0.2 Å from its centre. Empty site: W (2.6 Å from the guest)."}, "B": {"energy, eV": 0.13, "form": "The guest is on a site of W, 0.08 Å from its centre. Empty site: W (2.8 Å from the guest)."}, "C": {"energy, eV": 0.73, "form": "The guest is on a site of W, 0.0 Å from its centre. Empty site: W (5.0 Å from the guest)."}}, "hops": [{"from": "B", "to": "C", "in which": "an atom of W moves 2.84 Å", "top, eV": 4.17}, {"from": "C", "to": "B", "in which": "an atom of W moves 2.84 Å", "top, eV": 4.17}, {"from": "B", "to": "B", "in which": "an atom of W moves 2.83 Å", "top, eV": 3.49}, {"from": "B", "to": "B", "in which": "the guest moves 2.77 Å", "top, eV": 1.68}]}, "run_times": ["r²SCAN relaxation of the perfect supercell, in our DFT code (128 atoms): 47 s on 16 vCPUs (AMD EPYC).", "r²SCAN single points at the full cutoff, on the fine mesh with a search for lower electronic states, and on the coarse mesh, in our DFT code, 2 runs (127 to 128 atoms): 577 to 744 s each on 16 vCPUs (AMD EPYC).", "single points in PBEsol, RPBE, optB86b-vdW, in our DFT code, 2 runs (127 to 128 atoms): 96 to 97 s each on 8 vCPUs (AMD EPYC).", "relaxations of a reference crystal or molecule in each functional, in our DFT code, 8 runs (1 to 8 atoms): 4 to 25 s each on 8 vCPUs (AMD EPYC).", "a search for forms and paths with the learned potential PET-OMat-S 1.0, which only proposes structures (127 atoms): 1,564 s on 8 vCPUs (AMD EPYC).", "a stretch of the search for the lowest path, which is many r²SCAN relaxations and elastic bands, in our DFT code (127 atoms): 293 s on one H100.", "r²SCAN single points at the full cutoff, on the fine mesh with a search for lower electronic states, and on the coarse mesh, in our DFT code, 5 runs (127 to 128 atoms): 30 to 46 s each on one H100.", "single points in PBEsol, RPBE, optB86b-vdW, in our DFT code, 2 runs (127 to 128 atoms): 20 to 23 s each on one H100.", "a search for single sites' forms with the learned potential PET-OMat-S 1.0, which only proposes structures, 2 runs (127 to 128 atoms): 90 to 351 s each on 4 vCPUs (AMD EPYC, Intel Xeon).", "r²SCAN relaxations of one site, in our DFT code, 2 runs (127 to 128 atoms): 47 to 134 s each on 8 vCPUs (AMD EPYC, Intel Xeon)."]}